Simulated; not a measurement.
{"formula": "MgNi2In4", "space_group": "R-3m", "property": "Bader charges", "method": {"name": "r²SCAN, with Bader's analysis of the density", "program": "our DFT code", "known_error": "In our tests on over 100 crystals, our DFT code's and VASP's mean charges of an element differed by 0.01 e in the median, and by about 0.3 e at most, in perchlorates, where our DFT code's match a calculation with all the electrons."}, "notes": ["Sites are numbered by element in the order of the structure's list, and are given only where an element's atoms differ by 0.05 e or more.", "A Bader charge is not an oxidation state: in a salt it's usually smaller, and in an alloy it also counts how the atoms share the space.", "Our own script averages the atoms' charges, and gives any maximum of the density on a bond between two like atoms of a non-metal or metalloid to those atoms.", "Electrons between the atoms, as in an electride, count as an atom's unless the density has a maximum there."], "structure": {"cell": {"a": 4.323, "c": 26.901}, "sites": [["Mg", "3a", 0, 0, 0], ["Ni", "6c", 0, 0, 0.0984], ["In", "6c", 0, 0, 0.1989], ["In", "6c", 0, 0, 0.4009]], "relaxed_in": "r²SCAN", "starting_structure": "a calculated one from the Alexandria database"}, "values": {"mean_charges_e": {"Mg": 1.45, "Ni": -0.83, "In": 0.05}, "charges_of_unlike_sites_e": {"In1": 0.29, "In2": -0.19}, "mean_basin_volumes_Å3": {"Mg": 8.6, "Ni": 18.3, "In": 25.0}}, "ground_state": {"method": "r²SCAN", "program": "our DFT code", "energy_above_hull_meV_per_atom": 65, "magnetic_order": "none"}, "run_times": {"this_property": ["Our DFT code, r²SCAN single point with Bader charges (7 atoms, 722 k-points): 16 s on 4 vCPUs (AMD EPYC)."]}}